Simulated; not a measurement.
{"film": "amorphous Na₂Si₂O₅", "guest": "Mo", "charge": "+2", "method": "Plane-wave PAW DFT in our DFT code, at Γ, in fixed periodic cells with one added atom of the guest. Many starts were proposed by a learned potential, and r²SCAN found every structure here, with a cutoff of 330 eV, coarse grids and a held total spin. Energies are single points at those structures, with a free spin and the program's search for lower electronic states, in r²SCAN, r²SCAN+rVV10 and PBEsol at 570 eV, and in HSE06 and DD-PBE0 at 510 eV. (The cutoffs are smooth, and the program's warnings quote their upper ends, 10% higher.) Another method may prefer another site, spin or path than r²SCAN's. DD-PBE0 is PBE0 with 1/ε∞ of exact exchange, here 0.44. A full shell with a wide gap was tested for a magnetic state only in r²SCAN. There is no spin–orbit coupling, and no thermal or zero-point term. A cell's highest filled and lowest empty Kohn–Sham levels are given where they lie at the guest, shifted for its images, which can put them outside the gap.", "cells": "The film is modelled by 6 periodic cells, with no surface, which were chosen from 8 for a low energy, a wide gap and few dangling bonds. First the learned potential PET-MAD-S 1.6 quenched them from the melt at a median rate of about 70 K/ps, with springs to keep hot anions from pairing. r²SCAN, in an earlier build of our DFT code, then aged each by keeping whichever of over 100 local disturbances lowered it, and r²SCAN+rVV10 relaxed it to zero stress. This record uses 2 of them.", "check_against_measurements": "This film and charge haven't been checked. In the method's main check, which it missed, singly charged ions' barriers in SiO₂ and As₂Se₃ were about a quarter too low. Six looser comparisons were from 56% too low to 31% too high, and four disputed or doubtful measurements were missed by factors of 2 to 9.", "known_errors": "Cells' barriers scatter by a median 21% of their mean. A missed chain leaves a barrier too high, and a missed site too low. Searched twice as hard from another seed, 11 barriers under 2.8 eV moved by a mean of 7% (37% at worst). Higher ones are usually too high: 11 moved by a mean of 12% (39% at worst), mostly downwards. The RPA, at r²SCAN's structures, differed from 113 full shells' barriers by a mean of 4%, and VASP's r²SCAN from 14 barriers by 1%. In cells four times as large, 9 barriers at charge +1 moved by a mean of 1.4%, and 3 other saddles weren't found again. Real films have rarer and deeper traps, and other defects, than a few small cells do.", "film_alone": {"atoms_in_a_cell": {"Na": 24, "O": 60, "Si": 24}, "density_g_per_cm3": 2.49, "r²SCAN_permittivity_at_Γ_as_a_median_of_three_cells": {"static": 5.92, "optical": 2.27}, "gap_at_Γ_eV": {"r²SCAN": 4.28, "r²SCAN+rVV10": 4.16, "PBEsol": 3.69, "HSE06": 5.36, "DD-PBE0": 8.0}}, "definitions": "A cell's barrier is the highest top on the lowest chain of hops found that takes the guest from its lowest site to a site at least 10 Å away, and counts from the lowest site. The search, in r²SCAN, pulled the guest from the low sites in many directions, ran elastic bands between some of them, converged the saddles that mattered, and relaxed to both sides of each. The other methods were run only at the first site and r²SCAN's one or two highest tops, so they can miss their own highest. It's that atom's own barrier, with no field and no other defect. The charge is the whole cell's, and the barrier has no correction for its images. The film's strain energy is that of its atoms as they stand, with the guest taken away, over the untouched film. Its lasting change compares the last site with the first, each emptied and relaxed. Two of the film's atoms count as bonded up to 0.33 Å over their covalent radii's sum, unless both are Si, Ge, B or P and they share two or more N, O or C neighbours. A bond is listed as broken or made only if their distance also changes by over 0.5 Å, and a metal's contacts with metals, Si or Ge aren't listed.", "this_charge's_mean_energy_over_the_stablest_at_mid-gap_eV": {"r²SCAN": 0.0, "HSE06": 0.0}, "mean_barrier_eV": {"r²SCAN": 2.72, "r²SCAN+rVV10": 2.74, "PBEsol": 2.69, "HSE06": 2.69, "DD-PBE0": 2.78}, "methods_spread_percent_of_r²SCAN's": 3, "methods_agree_on_the_cells'_order": true, "rates": {"about": "log₁₀ of the rate a second of such a move, from each method's mean barrier, with an assumed prefactor of 10¹³ a second, no field, and the film and the charge unchanged. An error of 0.2 eV is 1.5 powers of ten at 400 °C.", "100 °C": {"r²SCAN": -23.7, "r²SCAN+rVV10": -24.0, "PBEsol": -23.3, "HSE06": -23.3, "DD-PBE0": -24.5, "r²SCAN's_slowest_and_fastest_cells": [-23.8, -23.8]}, "400 °C": {"r²SCAN": -7.4, "r²SCAN+rVV10": -7.5, "PBEsol": -7.1, "HSE06": -7.1, "DD-PBE0": -7.8, "r²SCAN's_slowest_and_fastest_cells": [-7.4, -7.4]}}, "by_cell": {"cell 1": {"search": "13 paths that a learned potential proposed, 1486 pulls (7 of them drawing together atoms of the film that had lost a bond) and 26 bands met 646 sites and 178 converged saddles, in 67,993 force calls, of which the last 7,557 gained little or nothing. It had gone on from a lower site that was found after it first ended.", "barrier_eV": {"r²SCAN": 2.72, "r²SCAN+rVV10": 2.73, "PBEsol": 2.75, "HSE06": 2.73, "DD-PBE0": 2.84}, "r²SCAN": {"lowest_site": {"film's_bonds_changed": {"broken": {"Na–O": 20, "Si–O": 1}, "made": {"Na–O": 20, "Si–O": 1}}, "neighbours_Å": "O 2.06, O 2.12, O 2.15, O 2.21, Na 3.20", "guest's_Bader_charge_e": 1.39, "cell's_moment_μB": 4.0, "guest's_Hirshfeld_moment_μB": 3.34, "highest_filled_level": {"over_the_film's_valence_edge_eV": 1.74, "share_on_the_guest": 0.71}, "film's_strain_energy_eV": 3.96, "atoms_within_3.6_Å_of_the_guest_xyz": "O -0.32 1.99 -0.43; O -2.11 -0.09 -0.21; O 2.09 0.54 0.03; O -0.06 -2.18 0.34; Si -2.76 0.36 1.20; O -1.80 0.51 2.47; Si 0.11 2.49 -1.88; Na 1.51 -2.55 -1.21; Na 0.54 0.64 3.09; Na -2.17 -2.33 -0.70; Si 2.56 1.92 -0.62; O 1.75 2.17 -2.09; O -0.65 1.58 -3.07; Si 0.04 -3.22 1.54"}, "highest_top": {"distance_from_the_lowest_site_Å": 9.3, "film's_bonds_changed_since_then": {"broken": {"Na–O": 25}, "made": {"Na–O": 29}}, "neighbours_Å": "O 1.98, O 2.07, O 2.33, O 2.42, Na 3.34", "guest's_Bader_charge_e": 1.35, "cell's_moment_μB": 4.0, "guest's_Hirshfeld_moment_μB": 3.3, "highest_filled_level": {"over_the_film's_valence_edge_eV": 1.45, "share_on_the_guest": 0.69}, "lowest_empty_level": {"over_the_film's_valence_edge_eV": 2.51, "share_on_the_guest": 0.66}, "film's_strain_energy_eV": 4.04, "atoms_within_3.6_Å_of_the_guest_xyz": "O 0.25 -1.20 1.55; O -1.03 1.76 -0.32; O -0.99 0.02 -2.11; O 1.85 1.13 -1.07; Si -1.68 1.51 -1.80; Na 0.64 1.07 2.83; O 0.90 -1.63 -2.64; Na -2.89 -1.56 -0.56; Na 0.84 -3.27 0.55; Si -0.14 -0.64 -3.37; O -1.43 -3.12 -0.01; Si -0.45 -1.73 2.93; Na -2.81 1.82 1.12; Si 2.80 2.15 -0.30; Na 0.41 3.26 -1.44"}, "hops": [{"top_eV": 2.32, "neighbours_at_the_top_Å": "O 2.05, O 2.10, O 2.23, Na 3.09", "next_site_eV": 0.81, "neighbours_there_Å": "O 2.10, O 2.14, O 2.21, O 2.22", "guest_moves_Å": 1.9, "film's_largest_move_Å": 4.3, "lesser_sites_passed": 2}, {"top_eV": 2.66, "neighbours_at_the_top_Å": "O 2.05, O 2.18, O 2.22, O 2.24, Na 3.14", "next_site_eV": 1.31, "neighbours_there_Å": "O 2.10, O 2.11, O 2.17, O 2.19", "guest_moves_Å": 1.9, "film's_largest_move_Å": 4.2, "lesser_sites_passed": 10}, {"top_eV": 2.19, "top_is": "the highest point of a pull or a band, as no saddle converged", "neighbours_at_the_top_Å": "O 2.13, O 2.13, O 2.15", "next_site_eV": 0.97, "neighbours_there_Å": "O 2.15, O 2.15, O 2.16, O 2.18", "guest_moves_Å": 1.9, "film's_largest_move_Å": 3.2, "lesser_sites_passed": 3}, {"top_eV": 2.7, "neighbours_at_the_top_Å": "O 2.03, O 2.18, O 2.44, O 2.47, O 2.73, Na 2.99", "next_site_eV": 1.32, "neighbours_there_Å": "O 2.06, O 2.13, O 2.22, O 2.34, O 2.49", "guest_moves_Å": 3.3, "film's_largest_move_Å": 3.9, "lesser_sites_passed": 8}, {"top_eV": 2.58, "neighbours_at_the_top_Å": "O 2.02, O 2.06, O 2.39, O 2.51, O 2.64", "next_site_eV": 1.26, "neighbours_there_Å": "O 2.06, O 2.13, O 2.23, O 2.29, O 2.58", "guest_moves_Å": 0.1, "film's_largest_move_Å": 0.8, "lesser_sites_passed": 1}, {"top_eV": 2.72, "neighbours_at_the_top_Å": "O 1.98, O 2.07, O 2.33, O 2.42, Na 3.34", "next_site_eV": 2.12, "neighbours_there_Å": "O 2.08, O 2.12, O 2.19, O 2.40, O 2.79", "guest_moves_Å": 2.9, "film's_largest_move_Å": 2.6, "lesser_sites_passed": 1}], "film's_bonds_changed_at_the_end": {"broken": {"Na–O": 30}, "made": {"Na–O": 34}}, "lasting_change_in_the_film_eV": -0.68}}, "cell 2": {"search": "19 paths that a learned potential proposed, 578 pulls (4 of them drawing together atoms of the film that had lost a bond) and 12 bands met 366 sites and 136 converged saddles, in 29,255 force calls, of which the last 4,595 gained little or nothing. It had gone on from a lower site that was found after it first ended.", "barrier_eV": {"r²SCAN": 2.73, "r²SCAN+rVV10": 2.75, "PBEsol": 2.62, "HSE06": 2.65, "DD-PBE0": 2.72}, "r²SCAN": {"lowest_site": {"film's_bonds_changed": {"broken": {"Na–O": 32, "Si–O": 1}, "made": {"Na–O": 31, "Si–O": 1}}, "neighbours_Å": "O 2.11, O 2.13, O 2.15, O 2.18, O 2.57, Na 3.25", "guest's_Bader_charge_e": 1.42, "cell's_moment_μB": 4.0, "guest's_Hirshfeld_moment_μB": 3.27, "highest_filled_level": {"over_the_film's_valence_edge_eV": 1.72, "share_on_the_guest": 0.72}, "film's_strain_energy_eV": 4.35, "atoms_within_3.6_Å_of_the_guest_xyz": "O -1.80 0.78 -0.78; O 1.61 -0.85 1.11; O 0.74 1.91 0.65; O -0.29 -1.82 -1.16; O 0.77 0.18 -2.45; Si 0.22 -1.30 -2.60; Na -2.33 0.71 2.16; Si 1.40 -1.51 2.53; Na -0.67 1.87 -2.60; Si 1.71 2.88 -0.18; Na 2.34 -2.37 -0.66; Na 3.35 0.51 0.61"}, "highest_top": {"distance_from_the_lowest_site_Å": 4.4, "film's_bonds_changed_since_then": {"broken": {"Na–O": 17}, "made": {"Na–O": 12}}, "neighbours_Å": "O 2.12, O 2.12, O 2.18, O 2.57, O 2.63, Na 2.99", "guest's_Bader_charge_e": 1.38, "cell's_moment_μB": 4.0, "guest's_Hirshfeld_moment_μB": 3.33, "highest_filled_level": {"over_the_film's_valence_edge_eV": 0.63, "share_on_the_guest": 0.72}, "lowest_empty_level": {"over_the_film's_valence_edge_eV": 2.77, "share_on_the_guest": 0.36}, "film's_strain_energy_eV": 4.14, "atoms_within_3.6_Å_of_the_guest_xyz": "O -1.64 0.00 -1.34; O 1.17 -0.64 1.65; O 1.65 0.74 -1.22; O -1.61 1.16 1.64; O -0.81 -2.23 1.13; Si 0.16 -1.66 2.38; Na 1.84 -1.98 -1.28; Si 0.91 1.52 -2.42; O -0.05 2.67 -1.72; O 0.02 0.48 -3.28; Si -1.59 0.28 -2.94; Na -3.11 1.37 -0.31; Na -1.57 -2.54 -1.73; O -0.94 -0.82 3.31; Si -1.03 2.70 2.11; Si -2.14 0.16 2.87"}, "hops": [{"top_eV": 1.39, "neighbours_at_the_top_Å": "O 2.05, O 2.15, O 2.17, O 2.45, O 2.49, Na 2.81", "next_site_eV": 0.18, "neighbours_there_Å": "O 2.12, O 2.13, O 2.13, O 2.19, O 2.59", "guest_moves_Å": 0.1, "film's_largest_move_Å": 2.2, "lesser_sites_passed": 3}, {"top_eV": 2.51, "neighbours_at_the_top_Å": "O 2.09, O 2.13, O 2.34, O 2.44, Na 2.93", "next_site_eV": 1.45, "neighbours_there_Å": "O 2.09, O 2.17, O 2.20, O 2.44", "guest_moves_Å": 3.5, "film's_largest_move_Å": 3.6, "lesser_sites_passed": 3}, {"top_eV": 2.73, "neighbours_at_the_top_Å": "O 2.12, O 2.12, O 2.18, O 2.57, O 2.63, Na 2.99", "next_site_eV": 1.29, "neighbours_there_Å": "O 2.09, O 2.17, O 2.18, O 2.23, Na 3.58", "guest_moves_Å": 3.4, "film's_largest_move_Å": 3.0, "lesser_sites_passed": 7}, {"top_eV": 2.27, "top_is": "the highest point of a pull or a band, as no saddle converged", "neighbours_at_the_top_Å": "O 1.98, O 2.14, O 2.21, O 2.26", "next_site_eV": 1.64, "neighbours_there_Å": "O 2.00, O 2.08, O 2.32, O 2.37", "guest_moves_Å": 2.7, "film's_largest_move_Å": 3.4, "lesser_sites_passed": 3}, {"top_eV": 1.96, "neighbours_at_the_top_Å": "O 2.01, O 2.07, O 2.66, O 2.69", "next_site_eV": 1.06, "neighbours_there_Å": "O 2.09, O 2.12, O 2.19, O 2.42", "guest_moves_Å": 1.4, "film's_largest_move_Å": 1.7}, {"top_eV": 1.81, "neighbours_at_the_top_Å": "O 2.05, O 2.16, O 2.31, O 2.35, O 2.38", "next_site_eV": 0.0, "neighbours_there_Å": "O 2.11, O 2.13, O 2.15, O 2.18, O 2.57, Na 3.25", "guest_moves_Å": 3.0, "film's_largest_move_Å": 4.0, "lesser_sites_passed": 3}], "film's_bonds_changed_at_the_end": {"broken": {"Na–O": 11}, "made": {"Na–O": 11}}, "lasting_change_in_the_film_eV": 0.0}}}, "run_times": ["further relaxations at one charge, in r²SCAN at the searches' cutoff, in our DFT code, 2 runs (109 atoms): 113 to 120 s each on one H100.", "a stretch of the search for hops, in r²SCAN at the searches' cutoff, in our DFT code, 10 runs (109 atoms): 534 to 4,256 s each on one H100.", "searches for saddles and their ends with a learned potential, and not DFT, 8 runs (109 atoms): 518 to 1,024 s each on one shared H100.", "saddles from proposed paths, in r²SCAN at the searches' cutoff, in our DFT code, 4 runs (109 atoms): 169 to 553 s each on one H100.", "relaxations of the film with the guest taken out, in r²SCAN at the searches' cutoff, in our DFT code, 4 runs (108 atoms): 172 to 969 s each on 4 vCPUs (AMD EPYC, AMD EPYC 9755).", "single points in r²SCAN, with the search for lower states, in our DFT code, 10 runs (108 to 109 atoms): 127 to 766 s each on 8 vCPUs (AMD EPYC 9755).", "single points in r²SCAN, then r²SCAN+rVV10, then PBEsol, with the search for lower states, in our DFT code, 5 runs (109 atoms): 259 to 583 s each on 8 vCPUs (AMD EPYC 9755).", "single points in HSE06, then DD-PBE0, with the search for lower states, in our DFT code, 5 runs (109 atoms): 31 to 43 s each on one H100."]}